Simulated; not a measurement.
{"formula": "LuMg2", "space_group": "P6_3/mmc", "property": "electron–phonon coupling and superconductivity", "method": {"name": "Harmonic phonons and their coupling to the electrons by linear response in r²SCAN, without spin–orbit coupling, and then the isotropic Eliashberg equations, with an assumed μ* of 0.13, the conventional value (arXiv:cond-mat/9604124), which we take at the phonons' root mean square energy", "program": "dft", "known_error": "In our tests on 39 superconductors it gave 0.3 to 5.5 times the measured transition temperature, and typically 1.3 times, on 20 its λ was typically 1.5 times the value inferred from experiment, and a few metals that hardly superconduct, or don't, got transitions of up to 12 K."}, "notes": ["The mesh of phonons stands for a supercell 12 Å wide. The electrons' smearing of 0.4 eV, with which the phonons were calculated, can hide a weak charge-density wave. For the sums over the Fermi surface, the phonons and their coupling were interpolated onto a much denser mesh.", "A transition temperature of zero means that none was found down to 0.1 K."], "structure": {"cell": {"a": 5.947, "c": 9.685}, "sites": [["Lu", "4f", "1/3", "2/3", 0.0628], ["Mg", "2a", 0, 0, 0], ["Mg", "6h", 0.829, 0.658, 0.25]], "relaxed_in": "r²SCAN", "starting_structure": "a calculated one from the Open Quantum Materials Database"}, "values": {"electron_phonon_coupling_lambda": 0.32, "lambda_by_the_element_that_moves": {"Lu": 0.19, "Mg": 0.13}, "three_lowest_branches_share_of_lambda_percent": 17, "most_strongly_coupled_share_of_the_zone_that_gives_half_of_lambda_percent": 48, "superconducting_temperature_K": 0.0, "superconducting_temperature_at_other_mu_star_K": {"0.10": 0.12, "0.16": 0}, "superconducting_temperature_anisotropic_K": 0.0, "sommerfeld_coefficient_with_phonon_enhancement_mJ_per_K2_per_mol_of_formula_units": 7.4, "states_of_both_spins_at_fermi_level_per_eV_per_atom": 0.79, "plasma_energy_eV": 4.0, "root_mean_square_fermi_speed_1e6_m_per_s": 0.43, "coupling_weighted_logarithmic_mean_phonon_energy_meV": 12, "coupling_weighted_root_mean_square_phonon_energy_meV": 17, "lambda_times_mean_square_phonon_energy_meV2": 93, "phonon_energy_below_which_half_of_lambda_lies_meV": 9.0, "highest_phonon_energy_meV": 43}, "ground_state": {"method": "r²SCAN", "program": "dft", "energy_above_hull_meV_per_atom": 0, "magnetic_order": "none"}, "notes_on_the_results": {"notes": ["With an eighth of the points on the mesh for the Fermi surface, λ comes out within 1%. The full mesh's density of states is within 3% of the converged one. The phonons' own mesh wasn't refined."]}, "run_times": {"this_property": ["r²SCAN single point, 2 runs (12 atoms): 6 s (48 k-points) and 19 s (405 k-points) on 4 vCPUs (AMD EPYC).", "r²SCAN relaxation (12 atoms, 196 k-points, 2 steps): 7 s on 16 vCPUs (AMD EPYC).", "r²SCAN DFPT electron–phonon coupling with its ground state, Boltzmann resistivity and Eliashberg equations (12 atoms, 6×6×6 k-mesh, 2×2×2 q-mesh, 14×14×14 fine k- and q-mesh): 22 min on 60 vCPUs (Intel Xeon).", "Together these used 22 vCPU-hours."]}}